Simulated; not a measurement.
{"material": "K(110) on TiB(101) (FeB structure)", "family": "metal films on borides", "design": {"metal": "K(110)", "substrate": "TiB(101)"}, "interface": "K(110) on TiB(101) (FeB structure)", "metal_structure": "bcc", "model": "A clean film on a clean face, at 0 K. It is strained to a common cell with at least six of its atoms to a layer, and never to a smaller one or a multiple of that, even where the two lattices match, so it usually meets the face at many different sites. The work of adhesion is the work to part them, or twice the metal's surface energy if that is less. The contact angle follows from it by the Young–Dupré equation.", "method": "r²SCAN+rVV10 with PAW at 450 eV, in the DFT code. The learned potential PET-MAD searched for the face's reconstruction and the film's placing, and DFT relaxed the lowest that it found, with the ceramic's lower half held and the film's outer layers rigid. There is no dipole correction. Each material's crystal and surface energy, and an insulator's band edges, were calculated once beforehand, and aren't among this design's timed runs.", "check_against_measurements": {"summary": "The work of adhesion was compared with published wetting, mostly read at second hand (Samsonov 1973, Passerone 2006 and 2007, and others). Nearly all is of liquid drops, whose works were divided by 0.78, the median ratio of the liquids' measured tensions to the calculated surface energies. On 18 pairs, changes were 1.21 J/m² off, against 1.36 for predicting none. All 18 were calculated to wet fully, though 13 were measured at over 90°, perhaps on oxidised faces. Each value is then twice the metal's surface energy, whatever the substrate. With one disputed pair, Cu on TiB₂, the method is no better than predicting no change. The height is unchecked. Those pairs are all on TiB₂, ZrB₂ and HfB₂, so the other borides are unchecked, as are films of Sb, Bi and compounds.", "properties": {"work of adhesion": {"bar": "missed, with an error in a change of 1.21 J/m² where at most 0.45 was allowed, and 55% of signs right where 80% were needed", "least_change_taken_as_resolved": "1.3 J/m²"}}}, "caution": "Some of these results are doubtful; see the notes after them.", "work_of_adhesion_J_per_m2": 0.26, "work_to_part_J_per_m2": 1.02, "work_to_part_before_sides_relax_J_per_m2": 1.14, "work_to_part_by_PET_MAD_J_per_m2": 0.94, "given_back_as_sides_relax_J_per_m2": {"film": 0.1, "ceramic": 0.03}, "contact_angle_degrees": 0, "metal_surface_energy_J_per_m2": 0.13, "ceramic_surface_energy_mean_of_both_faces_J_per_m2": 3.3, "first_layer_above_highest_ceramic_atom_angstrom": 2.25, "first_layer_to_nearest_ceramic_atom": {"K–Ti": {"least_angstrom": 3.28, "mean_angstrom": 3.41, "film_atoms": 6, "film_atoms_near_the_least": 6, "near_means_within_angstrom": 0.35}, "K–B": {"least_angstrom": 2.84, "mean_angstrom": 3.03, "film_atoms": 6, "film_atoms_near_the_least": 5, "near_means_within_angstrom": 0.35}}, "in_the_top_angstrom_of_a_cell_of_the_bare_face": "1 Ti and 3 B", "area_angstrom2": 115.7, "film_principal_strains": [0.0141, -0.043], "angle_as_laid_between_film_shortest_in_plane_bond_and_face_shortest_repeat_degrees": 56.3, "k_mesh": [4, 2, 1], "crystals": ["TiB is indexed in Pnma, with a = 6.091 Å, b = 3.044 Å, c = 4.550 Å, as DFT relaxed it. It started from the Crystallography Open Database's entry 9008946, which PET-MAD relaxed first."], "structure_relaxed_by_PET_MAD": {"cell_angstrom": [[-7.603, 0.0, 0.0], [0.0, -15.221, 0.0], [0.0, 0.0, 34.744]], "elements": ["Ti", "Ti", "Ti", "Ti", "Ti", "Ti", "Ti", "Ti", "Ti", "Ti", "Ti", "Ti", "Ti", "Ti", "Ti", "B", "B", "B", "B", "B", "B", "B", "B", "B", "B", "B", "B", "B", "B", "B", "B", "B", "B", "B", "B", "Ti", "Ti", "Ti", "Ti", "Ti", "Ti", "Ti", "Ti", "Ti", "Ti", "Ti", "Ti", "Ti", "Ti", "Ti", "Ti", "Ti", "Ti", "Ti", "Ti", "B", "B", "B", "B", "B", "B", "B", "B", "B", "B", "B", "B", "B", "B", "B", "B", "B", "B", "B", "B", "Ti", "Ti", "Ti", "Ti", "Ti", "Ti", "Ti", "Ti", "Ti", "Ti", "Ti", "Ti", "Ti", "Ti", "Ti", "Ti", "Ti", "Ti", "Ti", "Ti", "B", "B", "B", "B", "B", "B", "B", "B", "B", "B", "B", "B", "B", "B", "B", "B", "B", "B", "B", "B", "Ti", "Ti", "Ti", "Ti", "Ti", "K", "K", "K", "K", "K", "K", "K", "K", "K", "K", "K", "K", "K", "K", "K", "K", "K", "K", "K", "K", "K", "K", "K", "K"], "positions_angstrom": [[-2.769, -9.894, 5.5], [-2.769, -6.85, 5.5], [-2.769, -3.806, 5.5], [-2.769, -0.762, 5.5], [-2.769, -12.939, 5.5], [-0.435, -11.417, 5.898], [-0.435, -8.373, 5.898], [-0.435, -5.328, 5.898], [-0.435, -2.284, 5.898], [-0.435, -14.461, 5.898], [-4.921, -11.417, 6.732], [-4.921, -8.373, 6.732], [-4.921, -5.328, 6.732], [-4.921, -2.284, 6.732], [-4.921, -14.461, 6.732], [-6.701, -9.895, 7.024], [-6.701, -6.85, 7.024], [-6.701, -3.806, 7.024], [-6.701, -0.762, 7.024], [-6.701, -12.939, 7.024], [-2.59, -11.417, 7.208], [-2.59, -8.373, 7.208], [-2.59, -5.328, 7.208], [-2.59, -2.284, 7.208], [-2.59, -14.461, 7.208], [-3.426, -9.895, 7.711], [-3.426, -6.85, 7.711], [-3.426, -3.806, 7.711], [-3.426, -0.762, 7.711], [-3.426, -12.939, 7.711], [-6.94, -11.417, 7.935], [-6.94, -8.373, 7.935], [-6.94, -5.328, 7.935], [-6.94, -2.284, 7.935], [-6.94, -14.461, 7.935], [-1.108, -9.895, 8.189], [-1.108, -6.85, 8.189], [-1.108, -3.806, 8.189], [-1.108, -0.762, 8.189], [-1.108, -12.939, 8.189], [-5.55, -9.894, 9.075], [-5.55, -6.85, 9.075], [-5.55, -3.806, 9.075], [-5.55, -0.761, 9.075], [-5.55, -12.938, 9.075], [-3.172, -11.416, 9.488], [-3.172, -8.372, 9.488], [-3.172, -5.328, 9.488], [-3.172, -2.284, 9.488], [-3.172, -14.461, 9.488], [-0.033, -11.416, 10.375], [-0.033, -8.372, 10.375], [-0.033, -5.327, 10.375], [-0.033, -2.283, 10.375], [-0.033, -14.46, 10.375], [-1.813, -9.893, 10.64], [-1.812, -6.849, 10.643], [-1.813, -3.805, 10.638], [-1.812, -0.76, 10.642], [-1.812, -12.938, 10.642], [-5.298, -11.417, 10.838], [-5.299, -8.372, 10.843], [-5.298, -5.329, 10.84], [-5.297, -2.283, 10.838], [-5.298, -14.461, 10.846], [-6.132, -9.892, 11.342], [-6.132, -6.85, 11.344], [-6.131, -3.806, 11.34], [-6.131, -0.758, 11.344], [-6.131, -12.941, 11.344], [-2.061, -11.416, 11.591], [-2.061, -8.371, 11.589], [-2.062, -5.328, 11.588], [-2.061, -2.282, 11.59], [-2.061, -14.46, 11.59], [-3.821, -9.894, 11.86], [-3.821, -6.851, 11.866], [-3.821, -3.808, 11.859], [-3.82, -0.762, 11.865], [-3.82, -12.94, 11.865], [-0.697, -9.89, 12.709], [-0.701, -6.851, 12.722], [-0.695, -3.808, 12.7], [-0.699, -0.756, 12.718], [-0.698, -12.944, 12.716], [-5.954, -11.42, 13.069], [-5.948, -8.372, 13.091], [-5.952, -5.331, 13.081], [-5.952, -2.283, 13.07], [-5.94, -14.464, 13.101], [-2.766, -11.412, 14.1], [-2.772, -8.373, 14.132], [-2.769, -5.326, 14.13], [-2.766, -2.287, 14.106], [-2.772, -14.46, 14.142], [-4.519, -9.89, 14.359], [-4.52, -6.851, 14.374], [-4.514, -3.808, 14.352], [-4.519, -0.759, 14.368], [-4.518, -12.941, 14.366], [-0.516, -11.416, 14.649], [-0.51, -8.374, 14.632], [-0.512, -5.326, 14.637], [-0.515, -2.285, 14.644], [-0.513, -14.463, 14.648], [-1.238, -9.899, 14.892], [-1.247, -6.849, 14.935], [-1.233, -3.802, 14.866], [-1.244, -0.767, 14.923], [-1.24, -12.938, 14.914], [-4.903, -11.411, 15.044], [-4.889, -8.374, 15.105], [-4.889, -5.325, 15.079], [-4.895, -2.29, 15.05], [-4.882, -14.461, 15.144], [-6.522, -9.905, 15.394], [-6.558, -6.845, 15.379], [-6.515, -3.802, 15.38], [-6.542, -0.79, 15.385], [-6.536, -12.92, 15.38], [-4.211, -6.713, 17.616], [-8.751, -8.817, 17.754], [-3.644, -12.12, 17.457], [-8.054, -14.428, 18.051], [-3.746, -16.451, 17.453], [-8.746, -4.317, 17.775], [-5.159, -4.048, 21.258], [-8.952, -6.654, 21.841], [-5.155, -9.295, 21.292], [-8.922, -11.71, 21.719], [-5.099, -14.278, 21.617], [-8.947, -16.83, 21.785], [-4.941, -6.657, 25.495], [-8.742, -9.194, 25.495], [-4.941, -11.731, 25.495], [-8.742, -14.268, 25.495], [-4.941, -16.805, 25.495], [-8.742, -4.12, 25.495], [-4.941, -4.12, 29.244], [-8.742, -6.657, 29.244], [-4.941, -9.194, 29.244], [-8.742, -11.731, 29.244], [-4.941, -14.268, 29.244], [-8.742, -16.805, 29.244]]}, "structure_relaxed_by_DFT": {"cell_angstrom": [[-7.603, 0.0, 0.0], [0.0, -15.221, 0.0], [0.0, 0.0, 34.744]], "elements": ["Ti", "Ti", "Ti", "Ti", "Ti", "Ti", "Ti", "Ti", "Ti", "Ti", "Ti", "Ti", "Ti", "Ti", "Ti", "B", "B", "B", "B", "B", "B", "B", "B", "B", "B", "B", "B", "B", "B", "B", "B", "B", "B", "B", "B", "Ti", "Ti", "Ti", "Ti", "Ti", "Ti", "Ti", "Ti", "Ti", "Ti", "Ti", "Ti", "Ti", "Ti", "Ti", "Ti", "Ti", "Ti", "Ti", "Ti", "B", "B", "B", "B", "B", "B", "B", "B", "B", "B", "B", "B", "B", "B", "B", "B", "B", "B", "B", "B", "Ti", "Ti", "Ti", "Ti", "Ti", "Ti", "Ti", "Ti", "Ti", "Ti", "Ti", "Ti", "Ti", "Ti", "Ti", "Ti", "Ti", "Ti", "Ti", "Ti", "B", "B", "B", "B", "B", "B", "B", "B", "B", "B", "B", "B", "B", "B", "B", "B", "B", "B", "B", "B", "Ti", "Ti", "Ti", "Ti", "Ti", "K", "K", "K", "K", "K", "K", "K", "K", "K", "K", "K", "K", "K", "K", "K", "K", "K", "K", "K", "K", "K", "K", "K", "K"], "positions_angstrom": [[-2.769, -9.894, 5.5], [-2.769, -6.85, 5.5], [-2.769, -3.806, 5.5], [-2.769, -0.762, 5.5], [-2.769, -12.939, 5.5], [-0.435, -11.417, 5.898], [-0.435, -8.373, 5.898], [-0.435, -5.328, 5.898], [-0.435, -2.284, 5.898], [-0.435, -14.461, 5.898], [-4.921, -11.417, 6.732], [-4.921, -8.373, 6.732], [-4.921, -5.328, 6.732], [-4.921, -2.284, 6.732], [-4.921, -14.461, 6.732], [-6.701, -9.895, 7.024], [-6.701, -6.85, 7.024], [-6.701, -3.806, 7.024], [-6.701, -0.762, 7.024], [-6.701, -12.939, 7.024], [-2.59, -11.417, 7.208], [-2.59, -8.373, 7.208], [-2.59, -5.328, 7.208], [-2.59, -2.284, 7.208], [-2.59, -14.461, 7.208], [-3.426, -9.895, 7.711], [-3.426, -6.85, 7.711], [-3.426, -3.806, 7.711], [-3.426, -0.762, 7.711], [-3.426, -12.939, 7.711], [-6.94, -11.417, 7.935], [-6.94, -8.373, 7.935], [-6.94, -5.328, 7.935], [-6.94, -2.284, 7.935], [-6.94, -14.461, 7.935], [-1.108, -9.895, 8.189], [-1.108, -6.85, 8.189], [-1.108, -3.806, 8.189], [-1.108, -0.762, 8.189], [-1.108, -12.939, 8.189], [-5.55, -9.894, 9.075], [-5.55, -6.85, 9.075], [-5.55, -3.806, 9.075], [-5.55, -0.761, 9.075], [-5.55, -12.938, 9.075], [-3.172, -11.416, 9.488], [-3.172, -8.372, 9.488], [-3.172, -5.328, 9.488], [-3.172, -2.284, 9.488], [-3.172, -14.461, 9.488], [-0.033, -11.416, 10.375], [-0.033, -8.372, 10.375], [-0.033, -5.327, 10.375], [-0.033, -2.283, 10.375], [-0.033, -14.46, 10.375], [-1.818, -9.894, 10.653], [-1.817, -6.85, 10.658], [-1.818, -3.805, 10.652], [-1.817, -0.761, 10.657], [-1.817, -12.938, 10.657], [-5.298, -11.417, 10.827], [-5.298, -8.371, 10.831], [-5.298, -5.328, 10.83], [-5.298, -2.282, 10.828], [-5.297, -14.46, 10.833], [-6.13, -9.892, 11.326], [-6.13, -6.85, 11.329], [-6.13, -3.806, 11.326], [-6.129, -0.759, 11.33], [-6.129, -12.941, 11.329], [-2.057, -11.417, 11.602], [-2.056, -8.371, 11.6], [-2.056, -5.328, 11.601], [-2.056, -2.282, 11.602], [-2.055, -14.46, 11.601], [-3.816, -9.892, 11.877], [-3.815, -6.85, 11.882], [-3.816, -3.806, 11.877], [-3.815, -0.76, 11.88], [-3.815, -12.939, 11.879], [-0.674, -9.892, 12.691], [-0.683, -6.85, 12.714], [-0.672, -3.807, 12.686], [-0.678, -0.757, 12.708], [-0.678, -12.942, 12.706], [-5.945, -11.415, 13.065], [-5.94, -8.37, 13.08], [-5.94, -5.328, 13.077], [-5.942, -2.283, 13.069], [-5.931, -14.46, 13.091], [-2.793, -11.41, 14.12], [-2.801, -8.376, 14.15], [-2.8, -5.323, 14.148], [-2.794, -2.289, 14.127], [-2.798, -14.458, 14.157], [-4.576, -9.889, 14.327], [-4.581, -6.85, 14.362], [-4.573, -3.808, 14.323], [-4.569, -0.759, 14.356], [-4.568, -12.939, 14.351], [-0.476, -11.414, 14.554], [-0.483, -8.375, 14.58], [-0.483, -5.323, 14.575], [-0.478, -2.286, 14.56], [-0.487, -14.46, 14.603], [-1.237, -9.899, 14.832], [-1.254, -6.849, 14.884], [-1.237, -3.802, 14.82], [-1.25, -0.766, 14.873], [-1.247, -12.932, 14.871], [-4.942, -11.411, 15.055], [-4.935, -8.371, 15.101], [-4.936, -5.326, 15.092], [-4.935, -2.287, 15.067], [-4.925, -14.458, 15.133], [-6.531, -9.903, 15.426], [-6.577, -6.846, 15.406], [-6.527, -3.799, 15.423], [-6.558, -0.777, 15.401], [-6.552, -12.921, 15.402], [-4.175, -6.783, 17.633], [-8.807, -8.963, 17.716], [-3.67, -12.227, 17.464], [-8.164, -14.399, 18.016], [-3.757, -16.425, 17.471], [-8.851, -4.377, 17.741], [-5.199, -4.065, 21.179], [-8.981, -6.666, 21.777], [-5.192, -9.284, 21.221], [-8.928, -11.717, 21.72], [-5.068, -14.276, 21.574], [-8.943, -16.849, 21.761], [-4.944, -6.658, 25.498], [-8.745, -9.195, 25.498], [-4.944, -11.732, 25.498], [-8.745, -14.269, 25.498], [-4.944, -16.806, 25.498], [-8.745, -4.121, 25.498], [-4.944, -4.121, 29.247], [-8.745, -6.658, 29.247], [-4.944, -9.195, 29.247], [-8.745, -11.732, 29.247], [-4.944, -14.269, 29.247], [-8.745, -16.806, 29.247]]}, "work_of_adhesion_is_capped": "The calculated work to part is larger than the metal's own work of cohesion, so the work of adhesion is the latter. The work to part is the interface's, and a margin of under about 0.1 J/m² doesn't settle which would break first.", "notes_on_the_results": {"warnings": ["The first layer's atoms have moved sideways against one another by 0.6 Å in rms, so that layer has turned or rearranged under the rest of the film, and the results are for that structure. In PET-MAD this placing takes 0.94 J/m² to part, against a median of 0.94 for all 16."]}, "run_times": ["search of a film's placings with PET-MAD (144 atoms): 103 s on 16 vCPUs (AMD EPYC).", "r²SCAN+rVV10 relaxation of a slab, 5 runs (24 to 144 atoms): 35 to 841 s each on 16 vCPUs (Intel Xeon)."]}